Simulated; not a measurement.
{"formula": "Mg6Pd2In", "space_group": "Immm", "property": "electric field gradients and quadrupole couplings", "method": {"name": "r²SCAN", "program": "our DFT code", "known_error": "In our tests on 74 crystals, 83 quadrupole couplings of various elements lay typically 10% from the measured ones, and within 25% four times in five, though small ones can be far off."}, "notes": ["The gradients are for atoms at rest. Vzz is the tensor's principal value of largest size. A coupling is the size of eQVzz/h, for the isotope's tabulated quadrupole moment Q (Stone, IAEA, INDC(NDS)-0833, 2021). A site's number counts its element's sites in the structure's order.", "Spin–orbit coupling is left out, which can move the gradients at and beside In. In our tests it moved some heavy elements' by next to nothing, and Bi's in Bi₂Se₃ by over half."], "caution": "Some of these results are doubtful; see the notes after them.", "values": {"sites": {"Mg1": {"Vzz_1e21_V_per_m2": -0.47, "asymmetry": 0.34, "isotope": "25Mg", "quadrupole_coupling_size_MHz": 2.25, "highest_NQR_line_MHz": 0.662}, "Mg2": {"Vzz_1e21_V_per_m2": 1.6, "asymmetry": 0.17, "isotope": "25Mg", "quadrupole_coupling_size_MHz": 7.69, "highest_NQR_line_MHz": 2.29}, "Mg3": {"Vzz_1e21_V_per_m2": -1.82, "asymmetry": 0.09, "isotope": "25Mg", "quadrupole_coupling_size_MHz": 8.76, "highest_NQR_line_MHz": 2.62}, "Pd1": {"Vzz_1e21_V_per_m2": 5.35, "asymmetry": 0.78, "isotope": "105Pd", "quadrupole_coupling_size_MHz": 85.4, "highest_NQR_line_MHz": 23.4}, "Pd2": {"Vzz_1e21_V_per_m2": 1.96, "asymmetry": 0.69, "isotope": "105Pd", "quadrupole_coupling_size_MHz": 31.3, "highest_NQR_line_MHz": 8.72}, "In1": {"Vzz_1e21_V_per_m2": -14.7, "asymmetry": 0.92, "Vzz_axis": "along a (towards a neighbouring Pd)", "isotope": "115In", "quadrupole_coupling_size_MHz": 275, "highest_NQR_line_MHz": 42.5}, "In2": {"Vzz_1e21_V_per_m2": 3.96, "asymmetry": 0.75, "Vzz_axis": "along a", "isotope": "115In", "quadrupole_coupling_size_MHz": 74.0, "highest_NQR_line_MHz": 11.7}}}, "structure": {"cell": {"a": 8.543, "b": 8.739, "c": 9.77}, "sites": [["Mg", "8l", 0, 0.1962, 0.1606], ["Mg", "8m", 0.2949, 0, 0.2479], ["Mg", "8n", 0.3141, 0.2967, 0], ["Pd", "4e", 0.1749, 0, 0], ["Pd", "4i", 0, 0, 0.3593], ["In", "2b", 0, 0.5, 0.5], ["In", "2d", 0.5, 0, 0.5]], "relaxed_in": "r²SCAN", "starting_structure": "a calculated one from the Alexandria database"}, "ground_state": {"method": "r²SCAN", "program": "our DFT code", "energy_above_hull_meV_per_atom": 21, "magnetic_order": "none"}, "notes_on_the_results": {"notes": ["By Löwdin's projections, In1's p orbital along the axis of Vzz holds 1.17 electrons, and the two across it 1.17 each on average; In2's p orbital along the axis of Vzz holds 1.21 electrons, and the two across it 1.31 each on average. These counts move charge from anions to cations, so they compare only between sites with like neighbours, and to about 0.03 electron. In our tests an imbalance of under 0.2 electron followed the gradient poorly.", "The gradient at Pd1 and Pd2 is what is left of large parts that cancel. In our repeats of gradients over 0.3 × 10²¹ V/m² that passed our other checks, our DFT code's and VASP's sizes differed by over a quarter at 3 of 36 sites of Pd and 12 of 55 of Pt.", "At Mg1, Mg2, Mg3, Pd1 and Pd2, a coarser mesh of k-points may change the gradient by up to a quarter, or by 0.04 × 10²¹ V/m² where it is small.", "Where the asymmetry is near 1, Vzz's sign and axis say little."]}, "run_times": {"this_property": ["Our DFT code, r²SCAN single point with electric field gradients, 2 runs (18 atoms): 12 s (256 k-points) and 25 s (8×8×8 k-mesh) on 16 vCPUs (AMD EPYC).", "Our DFT code, r²SCAN single point (18 atoms, 256 k-points): 18 s on 16 vCPUs (AMD EPYC).", "Together these used 15 vCPU-minutes."]}}